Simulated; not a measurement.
{"formula": "Sb2Se3", "space_group": "Pnma", "property": "spin–orbit splittings at the band edges", "method": {"name": "r²SCAN with spin–orbit coupling", "program": "dft", "known_error": "In our tests on 11 semiconductors with no atom heavier than tellurium, r²SCAN's split-off energies were typically 5% under the measured ones (in Carrier and Wei, arXiv:cond-mat/0403409), while its gaps are usually too narrow, and its spin splittings have had only one test against measurement (Sakano et al., arXiv:1205.3005)."}, "notes": ["The bands, and so the gap, were made self-consistent with spin–orbit coupling, with no atom moved.", "The crystal has an inversion, which with time reversal keeps every level twofold, so no band's spins are split.", "Coordinates of k are in the reciprocal axes of the conventional cell.", "The remaining notes are on the crystal's structure and ground state.", "Without spin–orbit coupling, a narrow gap in r²SCAN+rVV10 of a compound of Sb, Te, Hg or Tl can be too wide as well as too narrow."], "structure": {"cell": {"a": 12.011, "b": 3.989, "c": 11.603}, "sites": [["Sb", "4c", 0.0302, 0.25, 0.1709], ["Sb", "4c", 0.3552, 0.25, 0.9615], ["Se", "4c", 0.0531, 0.25, 0.6287], ["Se", "4c", 0.2104, 0.25, 0.306], ["Se", "4c", 0.3721, 0.25, 0.5542]], "relaxed_in": "r²SCAN+rVV10", "starting_structure": "a measured one from the Crystallography Open Database"}, "values": {"r²SCAN_gap_without_the_coupling_eV": 1.13, "r²SCAN_gap_with_the_coupling_eV": 1.04, "valence_top_at": "near k = (0, 0, 0.17)", "conduction_bottom_at": "near k = (0, 0, 0.29)", "valence_spin_splitting_meV": 0, "valence_spin_splitting_coefficient_α_eV_Å": 0, "conduction_spin_splitting_meV": 0, "conduction_spin_splitting_coefficient_α_eV_Å": 0}, "measured": ["Measured: band gap 1.2 eV (orthorhombic, 0 K, approximate).", "Measured: band gap 1.29 eV (orthorhombic, (Sb4Se6)n ribbons along c, single crystal, 300 K, optical absorption)."], "ground_state": {"method": "r²SCAN+rVV10", "program": "dft", "energy_above_hull_meV_per_atom": 0, "magnetic_order": "none"}, "notes_on_the_results": {"notes": ["Without the coupling, neither edge is a threefold level that lies clear of the other bands, so no split-off energy is given."]}, "run_times": {"this_property": ["r²SCAN single point (20 atoms, 20 k-points): 16 s on 4 vCPUs (AMD EPYC).", "r²SCAN single point (20 atoms, 84 k-points): 13 s on 16 vCPUs (AMD EPYC).", "r²SCAN single point with band energies, 3 runs (20 atoms, 20 k-points): from 10 s (bands at 41 k-points) to 18 s (bands at 59 k-points) on 16 vCPUs (AMD EPYC), summing to 44 s.", "r²SCAN+SOC single point with band energies (20 atoms, 20 k-points, with a search for the band edges over many further k-points): 46 s on 16 vCPUs (AMD EPYC).", "Together these used 29 vCPU-minutes."]}}